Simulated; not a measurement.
{"formula": "La3GaO", "space_group": "C2/m", "property": "magnetic moments under pressure", "method": {"name": "r²SCAN+rVV10, from cells of slightly less and more volume with the shape and atoms relaxed, at 0 K", "program": "dft", "known_error": "In our tests of r²SCAN on three strongly magnetic metals, the net moment's fall with pressure was within 12% of the measured one in two of them, but three times too small in YFe₂, and in 29 crystals whose d ln m/d ln V was 1 or more, another meta-GGA found no magnetic order in half, and typically differed by a factor of two in the rest."}, "notes": ["The remaining notes are on the crystal's structure and ground state.", "r²SCAN+rVV10 can give a metal moments that are too large, or that the real one lacks, and can choose the wrong order."], "structure": {"cell": {"a": 14.08, "b": 4.38, "c": 9.52, "beta": 98.53}, "sites": [["La", "4i", 0.0386, 0, 0.3213], ["La", "4i", 0.2417, 0, 0.6624], ["La", "4i", 0.3544, 0, 0.0552], ["Ga", "4i", 0.4078, 0, 0.4345], ["O", "4i", 0.2052, 0, 0.9028]], "relaxed_in": "r²SCAN+rVV10", "starting_structure": "a calculated one from the Alexandria database"}, "values": {"log_moment_slope_with_log_volume": 0.82, "hydrostatic_bulk_modulus_GPa": 35.1}, "ground_state": {"method": "r²SCAN+rVV10", "program": "dft", "energy_above_hull_meV_per_atom": 69, "magnetic_order": "antiferromagnetic"}, "notes_on_the_results": {"notes": ["With 2% less and more volume (steps of 0.02 in ln V), and the shape and atoms relaxed, in the same magnetic order, the pressure changes by +0.72 and −0.68 GPa, which is a bulk modulus of 35.1 GPa. Each 1% of volume changes a by 0.54%, b by 0.11% and c by 0.31%, and the angles too.", "The integral of the spin density's size, which is 0.37 μB per atom, changes by −1.86% when squeezed and by +1.43% when stretched, so d ln m/d ln V is 0.82.", "The remaining notes are on the crystal's structure and ground state.", "Another structure of this formula, one built by analogy with a form of La₃AlO, in space group Pm-3m, lies 68 meV per atom below the crystal."]}, "run_times": {"this_property": ["r²SCAN+rVV10 relaxation in a fixed cell, 7 runs (20 atoms, 192 k-points, spin-polarised): from 2.1 min (3 steps) to 4.0 min (5 steps) on 16 vCPUs (AMD EPYC), summing to 19 min."]}}